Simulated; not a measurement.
{"formula": "CuInTeS", "space_group": "I2_12_12_1", "property": "Seebeck coefficient against doping and temperature", "of": {"carriers": "electrons"}, "method": {"name": "Boltzmann equation at a constant relaxation time, on HSE06's bands with spin–orbit coupling, as our own script fitted them to its levels and r²SCAN's", "program": "The DFT code and BoltzTraP2 26.3.1", "known_error": "In our tests on five undoped semimetals at 300 K, it had the wrong sign in two, and missed the measured coefficients by 8 to 79 μV/K, while it gave another, Fe₂VAl, a false gap of about 1 eV. In later tests with the DFT code on ScAs and WSi₂, whose bands overlap by over 1 eV, it had the right signs, and missed their small coefficients by up to 7 μV/K. In our tests on 16 doped crystals with gaps under 1 eV in r²SCAN, it missed 66 measured coefficients by 20 μV/K in the median, and nine in ten by under 70."}, "notes": ["BoltzTraP2 interpolated the bands from 189 k-points that symmetry leaves distinct, and misses further points near the edges by about 2 meV.", "Each mass is that of one parabolic band with as many electrons and the same conductivity or Seebeck coefficient. Those are of the electrons alone, and count the undoped crystal's own among them.", "The values without an axis are for grains of all orientations side by side.", "While one sign of carrier conducts, the coefficient depends on how the relaxation time changes with energy, and not on its length. The second set of values has scattering in proportion to the density of states, which in doped crystals missed measurements by more, nearly always falling short, and sometimes had the wrong sign.", "Doping only moves the Fermi level in the static crystal's bands, which is crude at 10²¹ per cm³. Phonon drag and polarons are left out, and whether the crystal can be so doped or so heated isn't calculated.", "The remaining notes are on the crystal's structure and ground state.", "The ground state's two gaps alone don't show whether spin–orbit coupling has inverted the bands.", "r²SCAN+rVV10 puts Cu's and Ag's filled d levels too high, so such a compound's gap is typically 0.6 to 1.1 eV too narrow, and can close."], "caution": "Some of these results are doubtful; see the notes after them.", "values": {"net_doping_per_cm3": [1e+18, 1e+19, 1e+20, 1e+21], "seebeck_coefficient_microvolt_per_K": {"300 K": [-217, -77, -25, null], "600 K": [-313, -144, -55, null], "900 K": [-361, -199, -90, null]}, "seebeck_coefficient_with_scattering_by_density_of_states_microvolt_per_K": {"300 K": [-164, -31, 1, null], "600 K": [-246, -79, 1, null], "900 K": [-296, -122, -6, null]}, "seebeck_coefficient_by_axis_microvolt_per_K": {"a": {"300 K": [-215, -75, -24, null], "600 K": [-310, -141, -55, null], "900 K": [-355, -196, -91, null]}, "b": {"300 K": [-218, -77, -25, null], "600 K": [-314, -145, -56, null], "900 K": [-361, -200, -92, null]}, "c": {"300 K": [-218, -79, -24, null], "600 K": [-316, -146, -54, null], "900 K": [-366, -200, -86, null]}}, "conductivity_over_relaxation_time_1e18_per_ohm_m_s": {"300 K": [0.22, 1.8, 11, null], "600 K": [0.19, 1.7, 11, null], "900 K": [0.17, 1.5, 10, null]}, "conductivity_over_relaxation_time_by_axis_1e18_per_ohm_m_s": {"a": {"300 K": [0.23, 1.8, 11, null], "600 K": [0.2, 1.7, 10, null], "900 K": [0.18, 1.5, 10, null]}, "b": {"300 K": [0.22, 1.8, 11, null], "600 K": [0.19, 1.7, 11, null], "900 K": [0.18, 1.5, 10, null]}, "c": {"300 K": [0.21, 1.8, 11, null], "600 K": [0.18, 1.6, 11, null], "900 K": [0.17, 1.5, 10, null]}}, "undoped_seebeck_coefficient_microvolt_per_K": {"600 K": -346, "900 K": -243}, "undoped_seebeck_coefficient_with_scattering_by_density_of_states_microvolt_per_K": {"600 K": -585, "900 K": -401}, "undoped_seebeck_coefficient_by_axis_microvolt_per_K": {"a": {"600 K": -281, "900 K": -209}, "b": {"600 K": -341, "900 K": -228}, "c": {"600 K": -431, "900 K": -298}}, "undoped_conductivity_over_relaxation_time_1e18_per_ohm_m_s": {"600 K": 0.0024, "900 K": 0.047}, "undoped_conductivity_over_relaxation_time_by_axis_1e18_per_ohm_m_s": {"a": {"600 K": 0.0026, "900 K": 0.05}, "b": {"600 K": 0.0024, "900 K": 0.049}, "c": {"600 K": 0.0021, "900 K": 0.044}}, "undoped_carriers_of_each_sign_per_cm3": {"600 K": 9500000000000000.0, "900 K": 2.3e+17}, "fermi_level_above_the_conduction_band_bottom_eV": {"300 K": [0.01, 0.13, 0.43, null], "600 K": [-0.05, 0.1, 0.42, null], "900 K": [-0.14, 0.06, 0.39, null]}, "conductivity_mass_in_electron_masses": {"300 K": [0.13, 0.16, 0.26, null], "600 K": [0.15, 0.17, 0.27, null], "900 K": [0.17, 0.19, 0.28, null]}, "seebeck_mass_in_electron_masses": {"300 K": [0.11, 0.12, 0.18, null], "600 K": [0.12, 0.13, 0.2, null], "900 K": [0.14, 0.15, 0.23, null]}, "highest_power_factor_over_relaxation_time_1e10_W_per_m_K2_s": {"300 K": 1.2, "600 K": 4.0, "900 K": 11}, "doping_at_that_power_factor_per_cm3": {"300 K": 3e+18, "600 K": 1e+20, "900 K": 2e+20}, "seebeck_coefficient_at_that_power_factor_microvolt_per_K": {"300 K": -144, "600 K": -54, "900 K": -84}, "with_a_coefficient_of_at_least_100_microvolt_per_K": {"highest_power_factor_over_relaxation_time_1e10_W_per_m_K2_s": {"600 K": 3.5, "900 K": 7.5}, "doping_at_that_power_factor_per_cm3": {"600 K": 2e+19, "900 K": 7e+19}, "seebeck_coefficient_at_that_power_factor_microvolt_per_K": {"600 K": -119, "900 K": -100}}, "gap_of_these_bands_eV": 0.71}, "structure": {"cell": {"a": 5.834, "b": 5.889, "c": 11.711}, "sites": [["Cu", "4c", 0, 0.25, 0.1512], ["In", "4c", 0, 0.25, 0.6344], ["Te", "4b", 0.25, 0.4557, 0], ["S", "4a", 0.2295, 0, 0.25]], "relaxed_in": "r²SCAN+rVV10", "starting_structure": "a calculated one, made by putting other elements into a structure from the Materials Project or the Crystallography Open Database and relaxing it with the learned potential PET-OMat"}, "ground_state": {"method": "r²SCAN+rVV10", "program": "dft", "energy_above_hull_meV_per_atom": 47, "magnetic_order": "none"}, "notes_on_the_results": {"notes": ["The bands are r²SCAN's, corrected by a fit to HSE06's own levels at 45 k-points. Near the edges the fit misses a point that is left out of it by about 7 meV, on average.", "The bands have a gap of 0.71 eV, against a gap of 0.15 eV in r²SCAN with spin–orbit coupling. HSE06 was made self-consistent on a thin k-mesh, which can widen a narrow gap by about 0.05 eV.", "Within 0.3 eV of their bottom, the conduction bands have minima at Γ (one valley).", "The undoped crystal's own electrons and holes change the coefficient by 10 μV/K or more up to 10¹⁸ per cm³ at 900 K, and the second set's often at heavier doping and lower temperature too. Those values hang on the gap, and on giving electrons and holes the same relaxation time.", "The undoped values hang on the gap, and the coefficient above all on the assumption that electrons and holes have the same relaxation time. At 600 K they hold only for a perfect crystal, since a real one's defects can outnumber so few carriers. At 300 K the gap is too wide for the sums to give them.", "A null Seebeck coefficient at one doping is where the Fermi level would lie over 0.5 eV beyond the gap, which wasn't calculated.", "The highest power factor is sought among the dopings of 10¹⁷ to 10²¹ per cm³ that give the coefficient the carriers' own sign, and leave the Fermi level within 0.5 eV of the gap. At 600 and 900 K it is still rising at one of those limits. At 600 and 900 K its coefficient is under 100 μV/K in size, so the carriers' own conduction of heat would leave a poor thermoelectric."]}, "run_times": {"this_property": ["r²SCAN single point, 2 runs (8 atoms): 9 s (48 k-points) and 22 s (200 k-points) on 4 vCPUs (Intel Xeon).", "r²SCAN single point with band energies, 2 runs (8 atoms, 128 k-points): 9 s (bands at 4 k-points) and 43 s (bands at 115 k-points) on 4 vCPUs (Intel Xeon).", "r²SCAN+SOC single point with band energies, 8 runs (8 atoms, 96 k-points): from 8 s (bands at 20 k-points) to 36 s (bands at 94 k-points) on 16 vCPUs, summing to 2.5 min.", "Gaussian-process model of a hybrid's correction to the bands, 3 runs: 1 to 2 s each on 4 vCPUs (Intel Xeon), summing to 4 s.", "HSE06+SOC single point with band energies, 2 runs (8 atoms, 16 k-points, light settings): 2.7 min (bands at 17 k-points) and 2.9 min (bands at 22 k-points) on 16 vCPUs (AMD EPYC).", "BoltzTraP2, band interpolation and Boltzmann transport (8 atoms, 10 bands, 189 irreducible k-points): 10 s on 4 vCPUs (Intel Xeon).", "BoltzTraP2, band interpolation and search for valleys (8 atoms, 10 bands, 189 irreducible k-points): 9 s on 4 vCPUs (Intel Xeon).", "Together these used 2.3 vCPU-hours."]}}